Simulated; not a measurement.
{"formula": "C15H18O3S", "space_group": "P2_1", "property": "band gap", "method": {"name": "HSE06, without phonons or spin–orbit coupling, but for the values that name the coupling", "program": "dft", "known_error": "In our tests on crystals of molecules or rare-gas atoms, HSE06's gap was 2 to 4.6 eV narrower than our G₀W₀'s and 3.8 narrower than one measured band gap, though 0.3 above one edge of absorption."}, "notes": ["Coordinates of k are in the reciprocal axes of the conventional cell."], "values": {"band_gap_eV": 4.81, "gap_type": "indirect", "valence_top_at": "zone-boundary point k = (0, 0, 0.5)", "conduction_bottom_at": "zone-boundary point k = (0.5, 0, −0.5)", "least_direct_gap_eV": 4.88, "least_direct_gap_at": "Γ", "band_gap_with_spin_orbit_eV": 4.81}, "structure": {"cell": {"a": 6.989, "b": 9.734, "c": 9.965, "beta": 106.27}, "sites": [["C", "2a", 0.0012, 0, 0.3307], ["C", "2a", 0.0426, 0.7001, 0.0394], ["C", "2a", 0.0697, 0.8533, 0.3755], ["C", "2a", 0.1, 0.3431, 0.1754], ["C", "2a", 0.1118, 0.2952, 0.0466], ["C", "2a", 0.1735, 0.0915, 0.4065], ["C", "2a", 0.2134, 0.4742, 0.3947], ["C", "2a", 0.2252, 0.8671, 0.5154], ["C", "2a", 0.2425, 0.431, 0.2573], ["C", "2a", 0.2695, 0.3406, -0.0014], ["C", "2a", 0.317, 0.0065, 0.5225], ["C", "2a", 0.3726, 0.0564, 0.3937], ["C", "2a", 0.403, 0.4726, 0.2071], ["C", "2a", 0.417, 0.4294, 0.0748], ["C", "2a", 0.4279, 0.9726, 0.9952], ["H", "2a", 0.0082, 0.1519, 0.8781], ["H", "2a", 0.024, 0.8119, 0.7858], ["H", "2a", 0.0332, 0.5144, 0.7822], ["H", "2a", 0.0489, 0.2836, 0.6176], ["H", "2a", 0.0807, 0.6192, 0.9754], ["H", "2a", 0.0569, 0.4617, 0.3895], ["H", "2a", 0.1319, 0.527, 0.6385], ["H", "2a", 0.1439, 0.8049, 0.3044], ["H", "2a", 0.1815, 0.7549, 0.088], ["H", "2a", 0.1448, 0.1968, 0.4294], ["H", "2a", 0.2529, 0.5811, 0.4202], ["H", "2a", 0.2793, 0.305, 0.8975], ["H", "2a", 0.3025, 0.411, 0.4805], ["H", "2a", 0.2775, 0.9452, 0.9344], ["H", "2a", 0.3889, 0.9775, 0.3209], ["H", "2a", 0.4275, 0.0836, 0.0108], ["H", "2a", 0.4606, 0.9229, 0.0972], ["H", "2a", 0.4822, 0.1379, 0.4125], ["O", "2a", 0.2615, 0.783, 0.6091], ["O", "2a", 0.2503, 0.0975, 0.7473], ["O", "2a", 0.4898, 0.7126, 0.3365], ["S", "2a", 0.4159, 0.0855, 0.6878]], "relaxed_in": "r²SCAN+rVV10", "starting_structure": "a measured one from the Crystallography Open Database"}, "ground_state": {"method": "r²SCAN+rVV10", "program": "dft", "energy_above_hull_meV_per_atom": 183, "band_gap_eV": 4.01, "magnetic_order": "none"}, "notes_on_the_results": {"notes": ["Spin–orbit coupling doesn't change the gap in r²SCAN on this structure, and so is taken not to change HSE06's."]}, "run_times": {"this_property": ["HSE06 single point with band energies (74 atoms, 12 k-points, bands at 6 k-points): 46 s on 32 vCPUs (Intel Xeon).", "r²SCAN single point, 2 runs (74 atoms): 12 s (20 k-points) and 44 s (60 k-points) on 16 vCPUs (Intel Xeon).", "r²SCAN single point with band energies, 3 runs (74 atoms, 20 k-points): from 19 s (bands at 10 k-points) to 31 s (bands at 24 k-points) on 16 vCPUs, summing to 76 s.", "r²SCAN+SOC single point with band energies (74 atoms, 20 k-points, with a search for the band edges over many further k-points): 4.9 min on 16 vCPUs (Intel Xeon).", "Together these used 2.3 vCPU-hours.", "Of these, the runs added for a study of the band edges with spin–orbit coupling (methods run: r²SCAN, r²SCAN+SOC) used 1.9 vCPU-hours.", "A calculation may also rest on runs that weren't added for it."]}}